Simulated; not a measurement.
{"formula": "Ba5Fe3F19", "space_group": "I4/m", "property": "effective masses", "method": {"name": "r²SCAN+U without spin–orbit coupling or phonons, as the bare bands' conductivity masses, averaged over each edge's carriers at 300 K", "program": "The DFT code and BoltzTraP2 26.3.1"}, "notes": ["A carrier's mass is the harmonic mean over directions.", "The distance to the next band is the least at one k-point, among the states within 0.1 eV of the edge.", "The moments are held in their order, which a real crystal may have lost at 300 K. Another order, even of nearly the same energy, can halve or double a heavy mass.", "Values are capped at 50 mₑ. A heavier mass is only rough, and the interpolation's noise can make it far too light.", "These masses can depend strongly on the U, and with the same U two codes differed by a quarter in one of our tests. Real carriers in such a crystal may hop as small polarons, which are left out.", "Coordinates of k are in the reciprocal axes of the conventional cell.", "The remaining notes are on the crystal's structure and ground state.", "In our tests on five chlorides and bromides, the gap in r²SCAN with a U was up to 1.5 eV too narrow. We have tested no fluoride, whose gap may be several eV too narrow.", "r²SCAN+U can choose the wrong magnetic order, or give one to a crystal that really has none."], "caution": "Some of these results are doubtful; see the notes after them.", "values": {"electron_mass_mₑ": "over 50", "electron_masses_by_direction_mₑ": {"in the ab plane": "over 50", "along c": "over 50"}, "electron_density_of_states_mass_mₑ": 28, "effective_density_of_conduction_states_at_300_K_per_cm3": 3.7e+21, "conduction_bottom_at": "zone-boundary point k = (0.5, 0, 0.5)", "distance_to_the_next_conduction_band_of_its_spin_eV": 0.0, "hole_mass_mₑ": 28, "hole_masses_by_direction_mₑ": {"in the ab plane": "over 50", "along c": 9.9}, "hole_density_of_states_mass_mₑ": 23, "effective_density_of_valence_states_at_300_K_per_cm3": 2.8e+21, "valence_top_at": "near k = (0.5, 0.5, 0.41)", "distance_to_the_next_valence_band_of_its_spin_eV": 0.0}, "structure": {"cell": {"a": 14.827, "c": 7.717}, "sites": [["Ba", "4d", 0, 0.5, 0.25], ["Ba", "8h", 0.0535, 0.2158, 0], ["Ba", "8h", 0.2554, 0.4241, 0], ["Fe", "4e", 0, 0, 0.2517], ["Fe", "8h", 0.1779, 0.6589, 0], ["F", "2a", 0, 0, 0], ["F", "2b", 0, 0, 0.5], ["F", "8h", 0.0757, 0.3825, 0], ["F", "8h", 0.1152, 0.5442, 0], ["F", "8h", 0.2308, 0.2451, 0], ["F", "16i", 0.0531, 0.8821, 0.2353], ["F", "16i", 0.0905, 0.6977, 0.1743], ["F", "16i", 0.1025, 0.243, 0.3309]], "relaxed_in": "r²SCAN+U (U = 2.5 eV on Fe)", "starting_structure": "a guess, made by putting other elements into another crystal's structure, and relaxing or resizing it with learned potentials"}, "ground_state": {"method": "r²SCAN+U", "program": "dft", "energy_above_hull_meV_per_atom": 0, "magnetic_order": "antiferromagnetic", "kind_of_order_is_decided_in_this_method": false}, "notes_on_the_results": {"notes": ["The conduction band comes within 0.02 eV of its bottom at a point near k = (0.67, 0, 0.44) too.", "Electrons, whose edge lies at the zone-boundary point k = (0.5, 0, 0.5): over 100000 mₑ in the ab plane and 170 along c, with a harmonic mean of 500. Their band comes within 0.02 eV of that edge at a point near k = (0.67, 0, 0.44), where the gap counts as direct. Their density-of-states mass, with all bands and valleys, is 28.1 mₑ. Two bands of one spin meet at the edge, to within 5 meV.", "The valence band comes within 0.02 eV of its top at a point near k = (0.67, 0, 0.44) too.", "Holes, whose edge lies at a point near k = (0.5, 0.5, 0.41): 450 mₑ in the ab plane and 9.86 along c, with a harmonic mean of 28.3. Their band comes within 0.02 eV of that edge at a point near k = (0.67, 0, 0.44), where the gap counts as direct. Their density-of-states mass, with all bands and valleys, is 23.0 mₑ. At the edge's own wavevector, the next band of its spin lies 0.01 eV lower. Among the states within 0.1 eV of the edge, that vertical distance falls to zero.", "The remaining notes are on the crystal's structure and ground state.", "The magnetic order is undecided, since the lowest states are too close to rank with confidence."], "on_the_method": {"known_error": "We have no test on magnets or on bands as narrow as its electrons' and holes', whose masses depend strongly on the functional and the U, and whose real carriers often hop as small polarons."}}, "run_times": {"this_property": ["r²SCAN+U single point with band energies, 8 runs (54 atoms, 45 k-points, spin-polarised): from 71 s (bands at 2 k-points) to 6.9 min (bands at 160 k-points) on 16 vCPUs (AMD EPYC), summing to 37 min.", "BoltzTraP2, band interpolation and Boltzmann transport (54 atoms, 16 bands, 234 irreducible k-points): 5 s on 4 vCPUs (AMD EPYC).", "Together these used 9.9 vCPU-hours."]}}